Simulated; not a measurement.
{"formula": "KNbSi2O7", "space_group": "P4bm", "property": "relaxed structure and formation energy", "method": {"name": "r²SCAN", "program": "dft", "known_error": "On oxides and halides in our tests, it missed measured formation enthalpies by 0.07 eV per atom and volumes by 1% on average. Its competing phases and elements may have used any of our builds. Put on one zero, their energies agreed within 0.13 meV per atom in nine of ten, but about one magnetic run in fifty ended in another state."}, "notes": ["A learned potential took the relaxation's first steps, and DFT finished it. No distortion of lower symmetry was looked for, except any that an order of spins or orbitals brings, so the crystal may be unstable against one.", "The hull is built from a list of measured and predicted phases of these elements, in the same method. Most of those were relaxed by a learned potential and then loosely by DFT, which in a few left the potential's cell as it was.", "In our tests the cohesive energies of 22 transition metals missed by 0.4 eV per atom on average, and a compound carries its elements' errors in proportion.", "A label such as Nb1 counts that element's sites, in the structure's order.", "The formation energy is relative to bcc K, bcc Nb, diamond Si and O₂ molecules.", "Our list of phases has no other structure of this formula, so none was compared.", "In a wide-gap oxide of Ti, V, Nb, Ta, Mo or W, the gap in r²SCAN is typically 0 to 15% below the measured edge of absorption, by our tests."], "values": {"formation_energy_eV_per_atom": -2.938, "energy_above_hull_meV_per_atom": 0, "cohesive_energy_eV_per_atom": 6.26, "band_gap_eV": 4.13, "gap_is_direct": false, "least_direct_gap_eV": 4.16, "density_g_per_cm3": 3.19, "volume_Å3_per_atom": 14.22, "magnetic_order": "none", "dimensions_of_bonding": 3, "is_polar": true, "nearest_neighbours_Å": {"Si–O": 1.6, "Nb–O": 1.78, "K–O": 2.86}, "neighbours": {"K": "12 O at 2.86 to 3.23 Å", "Nb1": "6 O (1 at 1.78, 4 at 1.98 and 1 at 2.31 Å) [NbO₆ octahedron, uneven bonds, angles 87 to 93°]", "Nb2": "6 O (1 at 1.78, 4 at 2.00 and 1 at 2.25 Å) [NbO₆ octahedron, uneven bonds, angles 80 to 100°]", "Si1 and Si2": "4 O at 1.60 to 1.64 Å [SiO₄ tetrahedron]", "O1": "2 Nb at 1.78 and 2.25 Å (180° apart) and 4 K at 3.23 Å", "O2": "2 Nb at 1.78 and 2.31 Å (180° apart)", "O3 and O4": "2 Si at 1.64 Å (138° apart) and 2 K at 2.87 to 2.93 Å", "O5": "2 Si at 1.60 Å (176° apart)", "O6 and O7": "1 Si at 1.60 to 1.61 Å, 1 Nb at 1.98 to 2.00 Å (Si–O–Nb 149 to 162°) and 2 K at 2.86 to 3.12 Å"}, "shortest_distances_of_other_pairs_Å": {"Si–Si": 3.07, "K–Si": 3.44, "Nb–Si": 3.48, "K–Nb": 3.71}, "lowest_mixture_of_other_formulas": [{"formula": "K3Nb3Si2O13", "space_group": "P31c", "share_of_atoms": 0.636, "formation_energy_eV_per_atom": -2.872, "structure_is_by_analogy": true}, {"formula": "SiO2", "space_group": "P3_221", "share_of_atoms": 0.364, "formation_energy_eV_per_atom": -3.021, "structure_is_from": "the Materials Project"}], "energy_above_that_mixture_meV_per_atom": -12}, "measured": ["Measured at an unlisted temperature: a = 8.740 Å and c = 8.136 Å (Crosnier et al., Journal of Solid State Chemistry, 1992; COD 1000339). The relaxed volume is 0.7% larger. In the measured cell, the relaxed fractional coordinates put every atom within 0.04 Å of its measured place.", "Measured: volume 14.13 Å³/atom (diffraction)."], "structure": {"cell": {"a": 8.78, "c": 8.119}, "sites": [["K", "4c", 0.1787, 0.6787, 0], ["Nb", "2a", 0, 0, 0.2254], ["Nb", "2a", 0, 0, 0.7291], ["Si", "4c", 0.3765, 0.8765, 0.3087], ["Si", "4c", 0.3763, 0.8763, 0.7025], ["O", "2a", 0, 0, 0.0058], ["O", "2a", 0, 0, 0.5096], ["O", "2b", 0.5, 0, 0.2362], ["O", "2b", 0.5, 0, 0.7749], ["O", "4c", 0.3814, 0.8814, 0.5056], ["O", "8d", 0.0767, 0.212, 0.2392], ["O", "8d", 0.0762, 0.2114, 0.7715]], "relaxed_in": "r²SCAN", "before_relaxation": {"source": "a measured one from the Crystallography Open Database", "space_group": "P4bm", "cell": {"a": 8.74, "c": 8.136}, "sites": [["K", "4c", 0.1774, 0.6774, 0], ["Nb", "2a", 0, 0, 0.2241], ["Nb", "2a", 0, 0, 0.7275], ["Si", "4c", 0.3758, 0.8758, 0.3096], ["Si", "4c", 0.376, 0.876, 0.7019], ["O", "2a", 0, 0, 0.0081], ["O", "2a", 0, 0, 0.5091], ["O", "2b", 0.5, 0, 0.2361], ["O", "2b", 0.5, 0, 0.7709], ["O", "4c", 0.38, 0.88, 0.5049], ["O", "8d", 0.0749, 0.2118, 0.2411], ["O", "8d", 0.0781, 0.2108, 0.7735]]}}, "notes_on_the_results": {"notes": ["Its formula gives only the ratio of its atoms. Judged by their distances, some form Si4O12 groups.", "Through its 6 O, each Nb shares corners with 2 Nb (Nb–O–Nb 180°) and 4 Si. Through its 4 O, each Si shares corners with 2 Nb and 2 Si (Si–O–Si 138 to 176°). That count leaves out K.", "The relaxed crystal is itself among the listed phases, one from the Materials Project, and the Materials Project or the COD lists a sample in its space group.", "No moments survive from a start with parallel spins.", "The band gap is indirect, from a point near k = (0.2, 0.2, 0) to Z. The least direct gap lies at Γ. Here k is in the reciprocal axes of the conventional cell."]}, "run_times": {"relaxation_and_ground_state": ["The learned potential PET-MAD, first guess at the structure, which DFT may not use (44 atoms): 12 s on 4 vCPUs (AMD EPYC).", "r²SCAN single point, 2 runs (44 atoms): 16 s (3×3×3 k-mesh, spin-polarised) and 18 s (72 k-points) on 16 vCPUs (AMD EPYC).", "r²SCAN relaxation (44 atoms, 3×3×3 k-mesh, 6 steps): 17 s on 16 vCPUs (AMD EPYC).", "r²SCAN single point with band energies, 2 runs (44 atoms, 3×3×3 k-mesh): 32 s (bands at 31 k-points) and 35 s (bands at 53 k-points) on 16 vCPUs (AMD EPYC).", "Together these used 32 vCPU-minutes."]}}